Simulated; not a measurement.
{"formula": "C6H6CdN4O4", "space_group": "P-1", "property": "Bader charges", "method": {"name": "r²SCAN+rVV10, with Bader's analysis of the density", "program": "our DFT code", "known_error": "In our tests on over 100 crystals, our DFT code's and VASP's mean charges of an element differed by 0.01 e in the median, and by about 0.3 e at most, in perchlorates, where our DFT code's match a calculation with all the electrons."}, "notes": ["Sites are numbered by element in the order of the structure's list, and are given only where an element's atoms differ by 0.05 e or more.", "A Bader charge is not an oxidation state: in a salt it's usually smaller, and in an alloy it also counts how the atoms share the space.", "Our own script averages the atoms' charges, and gives any maximum of the density on a bond between two like atoms of a non-metal or metalloid to those atoms.", "The remaining notes are on the crystal's structure and ground state.", "r²SCAN makes azides too stable beside N₂. So an azide can seem stable though the real one would release energy by giving off N₂.", "The gap in r²SCAN+rVV10 is typically 20 to 30% too narrow, by our tests."], "caution": "The crystal's structure or ground state is in some doubt; see the notes after the results.", "values": {"mean_charges_e": {"Cd": 1.4, "C": 0.44, "O": -1.11, "N": -0.36, "H": 0.3}, "charges_of_unlike_sites_e": {"C1": 1.75, "C2": 0.03, "C3": 0.0, "C4": 0.44, "C5": 0.02, "C6": 0.41, "O1": -1.26, "O2": -1.26, "O3": -0.67, "O4": -1.24, "N1": -0.38, "N2": -0.21, "N3": -0.73, "N4": -0.11, "H1": 0.11, "H2": 0.16, "H3": 0.13, "H4": 0.16, "H5": 0.61, "H6": 0.65}, "mean_basin_volumes_Å3": {"Cd": 14.5, "C": 9.3, "O": 16.6, "N": 13.2, "H": 4.6}}, "structure": {"cell": {"a": 6.56, "b": 7.798, "c": 9.325, "alpha": 98.6, "beta": 99.16, "gamma": 106.94}, "sites": [["Cd", "1a", 0, 0, 0], ["Cd", "1c", 0, 0.5, 0], ["C", "2i", 0.1487, 0.3312, 0.2794], ["C", "2i", 0.1889, 0.2664, 0.5365], ["C", "2i", 0.2077, 0.3937, 0.4453], ["C", "2i", 0.2285, 0.3232, 0.6881], ["C", "2i", 0.2759, 0.5789, 0.512], ["C", "2i", 0.3111, 0.6313, 0.664], ["O", "2i", 0.0484, 0.1626, 0.2309], ["O", "2i", 0.2007, 0.4517, 0.2039], ["O", "2i", 0.3108, 0.5549, 0.8939], ["O", "2i", 0.3598, 0.1327, 0.988], ["N", "2i", 0.1185, 0.7968, 0.1213], ["N", "2i", 0.2917, 0.8626, 0.2057], ["N", "2i", 0.2828, 0.5035, 0.7492], ["N", "2i", 0.4596, 0.9285, 0.2864], ["H", "2i", 0.145, 0.1221, 0.4886], ["H", "2i", 0.2174, 0.234, 0.7665], ["H", "2i", 0.2997, 0.6833, 0.4459], ["H", "2i", 0.3589, 0.7719, 0.7231], ["H", "2i", 0.4022, 0.0816, 0.9007], ["H", "2i", 0.4697, 0.2549, 0.0296]], "relaxed_in": "r²SCAN+rVV10", "starting_structure": "a measured one from the Crystallography Open Database"}, "ground_state": {"method": "r²SCAN+rVV10", "program": "our DFT code", "energy_above_hull_meV_per_atom": 327, "magnetic_order": "none"}, "notes_on_the_results": {"notes": ["The remaining notes are on the crystal's structure and ground state.", "The crystal's relaxation moved far from the starting structure."]}, "run_times": {"this_property": ["Our DFT code, r²SCAN+rVV10 single point with Bader charges (42 atoms, 96 k-points): 35 s on 16 vCPUs (AMD EPYC)."]}}